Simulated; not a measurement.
{"formula": "Co3Al2Si", "space_group": "P4/mmm", "property": "surface energy and work function", "of": {"face": "(0 0 1)", "terminations": ["Co, with Si at 1.30 Å beneath it as cut", "Al, with Co at 1.42 Å beneath it as cut"]}, "method": {"name": "r²SCAN on a slab", "program": "dft", "known_error": "In our r²SCAN tests on four faces of Fe and Ni, work functions were 0.25 to 1.0 eV too low, and Fe's mean surface energy matched measurement; other magnets' are untested."}, "notes": ["The slab was started in the crystal's magnetic order, and no other was tried at the face.", "The surface stress is rough: in our test on one face of a metal, it went from 0.8 to 1.9 N/m with the mesh and the thickness.", "The moments are sizes, for each element's outermost atoms, however deep those lie. Each is within a sphere whose radius is about 0.4 of its atom's shortest bond, so a change in that bond at the face changes the value by that alone.", "The cut breaks 51.3 Co–Al (2.49 Å) and 12.8 Al–Si (2.82 Å) bonds per nm², for the two new faces together.", "The slab's two sides differ, so its energy and stress are their means, and any pair of numbers is in the order of the terminations.", "The slab is bare and stoichiometric. A learned potential (PET-OMat) chose its cut and starting positions, from which r²SCAN relaxed it, with its middle held. A reconstruction may have been missed, and no other thickness was tried.", "The remaining notes are on the crystal's structure and ground state.", "r²SCAN puts the magnetic metals Cr, Fe and Co too low in energy beside many of their compounds, so one that has been made can seem unstable, most of all where that element is among its competing phases.", "r²SCAN can give a metal moments that are too large, or that the real one lacks, and can choose the wrong order."], "values": {"mean_surface_energy_J_per_m2": 2.59, "work_function_eV": [4.38, 3.56], "mean_tensile_surface_stress_averaged_over_directions_N_per_m": 1.3, "outer_atoms_move_out_from_slab_middle_A": [{"Co": -0.06}, {"Al": -0.06}], "moment_within_spheres_of_topmost_atoms_μB": [{"Co": 0.97}, {"Co": 0.76}], "their_moment_within_spheres_in_the_crystal_μB": [{"Co": 0.69}, {"Co": 0.41}]}, "structure": {"cell": {"a": 2.793, "c": 8.479}, "sites": [["Co", "1a", 0, 0, 0], ["Co", "2g", 0, 0, 0.3467], ["Al", "2h", 0.5, 0.5, 0.1679], ["Si", "1d", 0.5, 0.5, 0.5]], "relaxed_in": "r²SCAN", "starting_structure": "a calculated one from the Alexandria database", "slab": {"atoms": 12, "thickness_A": 17.0, "surface_cell": {"a": 2.79, "b": 2.79, "gamma": 90.0}}}, "ground_state": {"method": "r²SCAN", "program": "dft", "energy_above_hull_meV_per_atom": 10, "magnetic_order": "ferromagnetic"}, "notes_on_the_results": {"notes": ["Another cut of this face gives 2.59 J/m²."]}, "run_times": {"this_property": ["The learned potential PET-OMat, first guess at the structure, which DFT may not use (6 atoms): 12 s on 4 vCPUs (AMD EPYC).", "The learned potential PET-OMat, screening and relaxations of candidate slabs, 3 runs (at most 96 atoms): from 30 s (1 face) to 1.7 min (14 faces) on 16 vCPUs, summing to 3.0 min.", "r²SCAN relaxation in a fixed cell (36 atoms, 52 k-points, spin-polarised, cell with vacuum, 6 steps): 6 s on one H100 GPU.", "r²SCAN single point (36 atoms, 100 k-points, spin-polarised, cell with vacuum): 2.0 min on 16 vCPUs (AMD EPYC).", "r²SCAN single point (6 atoms, 3,300 k-points, spin-polarised): 90 s on 4 vCPUs (Intel Xeon Platinum 8259CL).", "r²SCAN relaxation in a fixed cell, 3 runs (spin-polarised, cell with vacuum): from 20 s (12 atoms, 169 k-points, 5 steps) to 1.9 min (48 atoms, 35 k-points, 6 steps) on 16 vCPUs (AMD EPYC), summing to 2.9 min.", "r²SCAN single point, 6 runs (spin-polarised): from 12 s (6 atoms, 3,200 k-points) to 98 s (48 atoms, 70 k-points, cell with vacuum) on 16 vCPUs (AMD EPYC), summing to 3.7 min.", "Together these used 3.2 vCPU-hours and 6 s of an H100.", "These runs were for 4 cuts of its faces together."]}}